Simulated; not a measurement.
{"formula": "YAu3", "space_group": "Pm-3n", "property": "relaxed structure and formation energy", "method": {"name": "r²SCAN", "program": "dft", "known_error": "On alloys and other crystals with few anions or none in our tests, it missed measured formation enthalpies by 0.05 eV per atom and volumes by 1.5% on average. Its competing phases and elements may have used any of our builds. Put on one zero, their energies agreed within 0.13 meV per atom in nine of ten, but about one magnetic run in fifty ended in another state."}, "notes": ["A learned potential took the relaxation's first steps, and DFT finished it. No distortion of lower symmetry was looked for, except any that an order of spins or orbitals brings, so the crystal may be unstable against one.", "The values with spin–orbit coupling rest on a further run, with no atom moved. All the others leave it out.", "The hull is built from a list of measured and predicted phases of these elements, in the same method. Most of those were relaxed by a learned potential and then loosely by DFT, which in a few left the potential's cell as it was.", "In our tests the cohesive energies of 22 transition metals missed by 0.4 eV per atom on average, and a compound carries its elements' errors in proportion.", "The states at the Fermi level are averaged over about 0.1 eV.", "The formation energy is relative to hcp Y (ferromagnetic in r²SCAN, unlike the real metal; the moments lower that metal by about 40 meV per Y atom) and fcc Au."], "structure": {"cell": {"a": 5.427}, "sites": [["Y", "2a", 0, 0, 0], ["Au", "6c", 0.25, 0, 0.5]], "relaxed_in": "r²SCAN", "before_relaxation": {"source": "a calculated one from the Alexandria database", "space_group": "Pm-3n", "cell": {"a": 5.475}, "sites": [["Y", "2a", 0, 0, 0], ["Au", "6c", 0.25, 0, 0.5]]}}, "values": {"formation_energy_eV_per_atom": -0.736, "energy_above_hull_meV_per_atom": 23, "cohesive_energy_eV_per_atom": 4.33, "band_gap_eV": 0.0, "states_at_fermi_level_per_eV_per_atom": 0.12, "unenhanced_sommerfeld_coefficient_mJ_per_K2_per_mol_of_atoms": 0.28, "density_g_per_cm3": 14.12, "volume_Å3_per_atom": 19.98, "magnetic_order": "none", "formation_energy_with_spin_orbit_eV_per_atom": -0.74, "band_gap_with_spin_orbit_eV": 0.0, "states_at_fermi_level_with_spin_orbit_per_eV_per_atom": 0.12, "dimensions_of_bonding": 3, "is_polar": false, "nearest_neighbours_Å": {"Au–Au": 2.71, "Y–Au": 3.03}, "neighbours": {"Y": "12 Au at 3.03 Å [icosahedron]", "Au": "10 Au (2 at 2.71 and 8 at 3.32 Å) and 4 Y at 3.03 Å"}, "lowest_mixture_of_other_formulas": [{"formula": "YAu4", "space_group": "I4/m", "share_of_atoms": 0.625, "formation_energy_eV_per_atom": -0.62, "structure_is_by_analogy": true}, {"formula": "YAu2", "space_group": "I4/mmm", "share_of_atoms": 0.375, "formation_energy_eV_per_atom": -0.919, "structure_is_from": "the Materials Project"}], "energy_above_that_mixture_meV_per_atom": -4}, "notes_on_the_results": {"notes": ["The crystal lies 23 meV per atom above another structure of this formula, one from the Materials Project in space group Pmmn. That structure has a formation energy of −0.759 eV per atom and 19.9 Å³ per atom, and is listed with 8 atoms in its primitive cell. On its own mesh of k-points, that structure's gap is zero in r²SCAN. The Materials Project or the COD lists a sample in that space group.", "No lower state came from starting with parallel spins.", "Its electrons could fill whole bands, but these overlap the next by at least 0.78 eV."]}, "run_times": {"relaxation_and_ground_state": ["The learned potential PET-MAD, first guess at the structure, which DFT may not use (8 atoms): 10 s on 4 vCPUs (AMD EPYC).", "r²SCAN single point, 5 runs (8 atoms): from 7 s (256 k-points, light settings) to 13 s (54 k-points, spin-polarised) on 4 vCPUs (Intel Xeon), summing to 55 s.", "r²SCAN relaxation (8 atoms, 256 k-points, 5 steps): 15 s on 4 vCPUs (Intel Xeon).", "r²SCAN single point with band energies, 3 runs (8 atoms, 250 k-points): from 13 s (bands at 28 k-points) to 24 s (bands at 68 k-points) on 4 vCPUs (Intel Xeon), summing to 53 s.", "r²SCAN single point with band energies (8 atoms, 250 k-points, bands at 192 k-points): 21 s on 16 vCPUs (Intel Xeon).", "r²SCAN single point with density of states (8 atoms, 108 k-points, 864-point k-mesh for the density of states): 17 s on 4 vCPUs (Intel Xeon).", "r²SCAN+SOC single point with density of states (8 atoms, 108 k-points, 864-point k-mesh for the density of states): 13 s on 16 vCPUs (Intel Xeon).", "Together these used 19 vCPU-minutes."]}}